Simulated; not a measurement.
{"formula": "C11H10O4", "space_group": "P-1", "property": "Bader charges", "method": {"name": "r²SCAN+rVV10, with Bader's analysis of the density", "program": "our DFT code", "known_error": "In our tests on over 100 crystals, our DFT code's and VASP's mean charges of an element differed by 0.01 e in the median, and by about 0.3 e at most, in perchlorates, where our DFT code's match a calculation with all the electrons."}, "notes": ["Sites are numbered by element in the order of the structure's list, and are given only where an element's atoms differ by 0.05 e or more.", "A Bader charge is not an oxidation state: in a salt it's usually smaller, and in an alloy it also counts how the atoms share the space.", "Our own script averages the atoms' charges, and gives any maximum of the density on a bond between two like atoms of a non-metal or metalloid to those atoms.", "The remaining notes are on the crystal's structure and ground state.", "In a crystal of molecules, the gap in r²SCAN+rVV10 was typically 35 to 45% narrower than by G₀W₀ in our tests."], "values": {"mean_charges_e": {"C": 0.32, "H": 0.13, "O": -1.2}, "charges_of_unlike_sites_e": {"C1": -0.05, "C2": -0.01, "C3": 0.65, "C4": 0.95, "C5": 0.48, "C6": -0.01, "C7": -0.01, "C8": 1.57, "C9": -0.03, "C10": 0.0, "C11": -0.01, "H1": 0.07, "H2": 0.09, "H3": 0.65, "H4": 0.09, "H5": 0.06, "H6": 0.07, "H7": 0.1, "H8": 0.08, "H9": 0.04, "H10": 0.02}, "mean_basin_volumes_Å3": {"C": 9.3, "H": 6.2, "O": 16.5}}, "structure": {"cell": {"a": 6.585, "b": 7.491, "c": 10.231, "alpha": 73.99, "beta": 84.14, "gamma": 74.09}, "sites": [["C", "2i", -0.0203, 0.2678, 0.456], ["C", "2i", 0.1772, 0.2676, 0.476], ["C", "2i", 0.2091, 0.1144, 0.9048], ["C", "2i", 0.2116, 0.1735, 0.1306], ["C", "2i", 0.2315, -0.0183, 0.8276], ["C", "2i", 0.2469, 0.0426, 0.0454], ["C", "2i", 0.2899, 0.7865, 0.8873], ["C", "2i", 0.2868, 0.1529, 0.6029], ["C", "2i", 0.3083, 0.844, 0.1043], ["C", "2i", 0.3299, 0.7164, 0.0262], ["C", "2i", 0.304, 0.3834, 0.3758], ["H", "2i", 0.0975, 0.643, 0.6373], ["H", "2i", 0.1087, 0.8173, 0.4694], ["H", "2i", 0.1216, 0.3697, 0.9175], ["H", "2i", 0.2434, 0.1077, 0.2395], ["H", "2i", 0.2108, 0.4701, 0.2875], ["H", "2i", 0.2984, 0.6886, 0.825], ["H", "2i", 0.3368, 0.7943, 0.2125], ["H", "2i", 0.3699, 0.5633, 0.0716], ["H", "2i", 0.3582, 0.4767, 0.4222], ["H", "2i", 0.4459, 0.2882, 0.343], ["O", "2i", 0.1474, 0.3017, 0.8443], ["O", "2i", 0.1458, 0.3493, 0.0876], ["O", "2i", 0.1676, 0.0491, 0.694], ["O", "2i", 0.4646, 0.1487, 0.6262]], "relaxed_in": "r²SCAN+rVV10", "starting_structure": "a measured one from the Crystallography Open Database"}, "ground_state": {"method": "r²SCAN+rVV10", "program": "our DFT code", "energy_above_hull_meV_per_atom": 245, "magnetic_order": "none"}, "notes_on_the_results": {"notes": ["The remaining notes are on the crystal's structure and ground state.", "Its volume ends 6% smaller than in the measured structure from which it began. The calculation leaves out thermal and zero-point expansion."]}, "run_times": {"this_property": ["Our DFT code, r²SCAN+rVV10 single point with Bader charges (50 atoms, 90 k-points): 35 s on 16 vCPUs (Intel Xeon)."]}}